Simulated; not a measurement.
{"formula": "Cr3GaN", "space_group": "P2_1/m", "property": "orbital make-up of the electronic states", "method": {"name": "r²SCAN, with Löwdin's projections of the states", "program": "our DFT code", "known_error": "In our tests on 61 crystals, our DFT code and VASP agreed within 0.05 eV on a centre and 1 point on a share nine times in ten, but another choice of orbitals often changes a share by 10 to 60% of itself, and typically moves a centre by 0.1 eV, or by 0.3 for an early metal's d and 0.7 for a metal's p."}, "notes": ["Our DFT code projects the states on free atoms' orbitals, made orthogonal by Löwdin's method, and our own script averages over energy, so counts and shares are approximate.", "A shell's centre is the mean energy of the middle 80% of its filled states, over all its element's atoms, and its marks are the means around their 10% and 90% points. Its count includes its share of the bonds, so a formally empty shell has one too.", "What a shell has below the lowest energy that is counted, as in the 2s bands of N, O and F, is left out, so its count can be short.", "Energies are from the Fermi level, and states are counted down to −12 eV, or −17 for Ga 4s. A shell may have gaps between its marks, so its centre is a mean and needn't be a level. Weight in a distant band can pull a mark far out, and the centre too.", "Densities of states are of both spins, and are converged to about 5%, except beside narrow peaks and in dips. Those at the Fermi level are averaged over about 0.1 eV, so beside a steep edge they take in its tail.", "The rest of the states lies in shells that aren't named, such as most elements' outer s, or in no orbital, as between the atoms. Most metals' empty p shells aren't projected on, so their neighbours' counts and shares take in part of that weight.", "The remaining notes are on the crystal's structure and ground state.", "r²SCAN can give a metal moments that are too large, or that the real one lacks, and can choose the wrong order.", "r²SCAN's large moments on Cr made several metals' volumes over 5% too large in our tests."], "caution": "The crystal's structure or ground state is in some doubt; see the notes after the results.", "structure": {"cell": {"a": 2.823, "b": 8.069, "c": 5.551, "beta": 104.27}, "sites": [["Cr", "2e", 0.0817, 0.25, 0.0461], ["Cr", "4f", 0.3891, 0.0345, 0.7342], ["Ga", "2e", 0.7555, 0.25, 0.4845], ["N", "2a", 0, 0, 0]], "relaxed_in": "r²SCAN", "starting_structure": "a calculated one from the Alexandria database"}, "values": {"filled_shells": {"Cr 3d": {"electrons_per_atom": 4.8, "centre_eV": -2.25, "lower_mark_eV": -5.4, "upper_mark_eV": -0.6}, "Ga 4s": {"electrons_per_atom": 1.1, "centre_eV": -7.19, "lower_mark_eV": -9.2, "upper_mark_eV": -3.1}, "Ga 4p": {"electrons_per_atom": 2.5, "centre_eV": -3.24, "lower_mark_eV": -6.9, "upper_mark_eV": -1.0}, "N 2p": {"electrons_per_atom": 4.2, "centre_eV": -5.4, "lower_mark_eV": -6.9, "upper_mark_eV": -2.1}}, "states_at_the_fermi_level_per_eV_per_atom": 0.21, "mean_states_per_eV_per_atom_in_ranges_from_the_fermi_level": {"−1.5 to 0 eV": 0.77, "−0.3 to 0 eV": 0.39, "0 to 0.3 eV": 0.31, "0 to 1.5 eV": 0.54}, "shares_at_the_fermi_level_percent": {"Cr 3d": 77, "Ga 4p": 9, "N 2p": 7, "Ga 4s": 1, "the rest": 5}, "states_at_the_fermi_level_per_eV_per_atom_of_its_element": {"Cr 3d": 0.28, "Ga 4s": 0.011, "Ga 4p": 0.1, "N 2p": 0.078}}, "ground_state": {"method": "r²SCAN", "program": "our DFT code", "energy_above_hull_meV_per_atom": 62, "magnetic_order": "antiferromagnetic"}, "notes_on_the_results": {"notes": ["Within 1.5 eV of the Fermi level the density of states, per eV and atom and averaged over about 0.1 eV, is highest (1.11) at −1.25 eV. Within 1.5 eV of the Fermi level it is lowest (0.21) at +0.05 eV.", "The remaining notes are on the crystal's structure and ground state.", "The crystal's relaxation began in space group Cmcm with 10 atoms in the primitive cell, and didn't keep that symmetry.", "Another structure of this formula, one from the Materials Project in space group P-4m2, lies 18 meV per atom below the crystal.", "Against the structure on which the magnetic orders were first compared, the lowest one's relaxation strains the crystal by up to 3.1% and shifts atoms by up to 0.18 Å."]}, "run_times": {"this_property": ["Our DFT code, r²SCAN single point with density of states (20 atoms, 245 k-points, 1,152-point k-mesh for the density of states, spin-polarised): 4.8 min on 16 vCPUs (Intel Xeon)."]}}